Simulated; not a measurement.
{"formula": "K3PaSn2Te6", "space_group": "C2/m", "property": "effective masses", "method": {"name": "r²SCAN+rVV10 without spin–orbit coupling or phonons, as the bare bands' conductivity masses, averaged over each edge's carriers at 300 K", "program": "The DFT code and BoltzTraP2 26.3.1"}, "notes": ["A carrier's mass is the harmonic mean over directions.", "The distance to the next band is the least at one k-point, among the states within 0.1 eV of the edge.", "A density-of-states mass gives the effective density of states at 300 K, and can lie under the conductivity mass where a band isn't parabolic.", "Values are capped at 50 mₑ. A heavier mass is only rough, and the interpolation's noise can make it far too light.", "In reality an actinide's 5f bands are much changed by spin–orbit coupling and by correlation, which are left out, so the figures for any edge that is made of them are only a rough guide.", "Coordinates of k are in the reciprocal axes of the conventional cell.", "The remaining notes are on the crystal's structure and ground state.", "Few compounds of Pa have been made, so a missing competing phase is likelier than usual.", "Without spin–orbit coupling, a narrow gap in r²SCAN+rVV10 of a compound of Sb, Te, Hg or Tl can be too wide as well as too narrow.", "With spin–orbit coupling a gap in r²SCAN+rVV10 is usually too narrow, so it needn't be nearer the real one than the gap without."], "caution": "Some of these results are doubtful; see the notes after them.", "values": {"electron_mass_mₑ": "over 50", "electron_masses_by_direction_mₑ": {"at 2° from a": "over 50", "along b": "over 50", "at 2° from the normal to the ab plane": "over 50"}, "electron_density_of_states_mass_mₑ": 23, "effective_density_of_conduction_states_at_300_K_per_cm3": 2.7e+21, "conduction_bottom_at": "zone-boundary point k = (0, 1, 0.5)", "distance_to_the_next_conduction_band_eV": 0.07, "hole_mass_mₑ": 0.86, "hole_masses_by_direction_mₑ": {"along b": 0.57, "along a": 0.57, "normal to the ab plane": "over 50"}, "hole_density_of_states_mass_mₑ": 2.6, "effective_density_of_valence_states_at_300_K_per_cm3": 1e+20, "valence_top_at": "Γ", "distance_to_the_next_valence_band_eV": 0.42}, "structure": {"cell": {"a": 7.943, "b": 13.75, "c": 8.351, "beta": 108.44}, "sites": [["K", "2a", 0, 0, 0], ["K", "4g", 0, 0.3265, 0], ["Pa", "2d", 0, 0.5, 0.5], ["Sn", "4h", 0, 0.1653, 0.5], ["Te", "4i", 0.2532, 0, 0.711], ["Te", "8j", 0.2283, 0.3409, 0.7086]], "relaxed_in": "r²SCAN+rVV10", "starting_structure": "a calculated one from the Alexandria database"}, "ground_state": {"method": "r²SCAN+rVV10", "program": "dft", "energy_above_hull_meV_per_atom": 0, "magnetic_order": "none"}, "notes_on_the_results": {"notes": ["Electrons, whose edge lies at the zone-boundary point k = (0, 1, 0.5): 77 mₑ at 2° from a, 87 along b and 530 at 2° from the normal to the ab plane, with a harmonic mean of 110. Their density-of-states mass, with all bands and valleys, is 22.6 mₑ. At the edge's own wavevector, the next band lies 0.09 eV higher. Among the states within 0.1 eV of the edge, that vertical distance falls to about 0.07 eV.", "Holes, whose edge lies at Γ: 0.57 mₑ along b, 0.57 along a and 160 normal to the ab plane, with a harmonic mean of 0.86. Their density-of-states mass, with all bands and valleys, is 2.57 mₑ. At the edge's own wavevector, the next band lies 0.98 eV lower. Among the states within 0.1 eV of the edge, that vertical distance falls to about 0.42 eV."], "on_the_method": {"known_error": "We have no test on bands as narrow as its electrons', whose masses depend strongly on the functional, and whose real carriers often hop as small polarons."}}, "run_times": {"this_property": ["r²SCAN+rVV10 single point with band energies, 6 runs (12 atoms, 63 k-points): from 10 s (bands at 46 k-points) to 88 s (bands at 320 k-points) on 16 vCPUs (Intel Xeon), summing to 5.0 min.", "r²SCAN+rVV10 single point with band energies (12 atoms, 63 k-points, bands at 1 k-point): 24 s on 4 vCPUs (Intel Xeon).", "BoltzTraP2, band interpolation and Boltzmann transport (12 atoms, 9 bands, 799 irreducible k-points): 33 s on 4 vCPUs (AMD EPYC).", "Together these used 85 vCPU-minutes."]}}